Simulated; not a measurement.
{"formula": "Li3Rh2PuS6", "space_group": "C2/m", "property": "altermagnetism and spin splitting", "method": {"name": "r²SCAN", "program": "dft", "known_error": "Its classing of a given order agreed with a second analysis for all 137 antiferromagnets in our tests, so it is as sure as the calculated order and structure."}, "notes": ["These values belong to the calculated collinear order, which may well not be the real one, and another order would have others.", "The values leave out spin–orbit coupling.", "The remaining notes are on the crystal's structure and ground state.", "A partly filled 5f shell has several states in r²SCAN, and a calculation can end in one that is up to 0.1 eV per atom above the lowest, with another gap and another ranking of the magnetic orders.", "The moments on plutonium are the spins alone, without the orbital moment, which opposes the spin and is usually as large or larger. The real moments on plutonium, and their order, may be quite different, or they may vanish. With five 5f electrons plutonium's real moment is about 1 μB at most, and with six it is zero, so a larger spin here doesn't mean a larger real moment.", "r²SCAN puts the filled 5f levels of plutonium too high and the empty ones too low, so the real gap may be much wider than r²SCAN's.", "The ground state's two gaps alone don't show whether spin–orbit coupling has inverted the bands.", "With spin–orbit coupling a gap in r²SCAN is usually too narrow, unless the bands are inverted, so it needn't be nearer the real one than the gap without.", "r²SCAN can choose the wrong magnetic order, or give one to a crystal that really has none."], "values": {"is_altermagnet": false, "largest_spin_moment_within_a_sphere_μB": 4.55}, "structure": {"cell": {"a": 6.184, "b": 10.701, "c": 6.534, "beta": 108.39}, "sites": [["Li", "2a", 0, 0, 0], ["Li", "4g", 0, 0.3351, 0], ["Rh", "4h", 0, 0.1668, 0.5], ["Pu", "2d", 0, 0.5, 0.5], ["S", "4i", 0.2066, 0, 0.7347], ["S", "8j", 0.237, 0.1866, 0.2688]], "relaxed_in": "r²SCAN", "starting_structure": "a calculated one from the Alexandria database"}, "ground_state": {"method": "r²SCAN", "program": "dft", "energy_above_hull_meV_per_atom": 32, "magnetic_order": "antiferromagnetic"}, "notes_on_the_results": {"notes": ["In the calculated order, spins are opposed in 2/3 of the Pu–Pu pairs at 6.18 Å and in none at 6.53 Å. The real crystal's pattern can be another.", "It isn't an altermagnet, since a translation takes one spin's atoms to the other's, which makes the two spins' bands the same at every k-point. None of the orders that were searched is one."]}}